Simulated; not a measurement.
{"formula": "MnSbO4", "space_group": "Cmmm", "property": "refractive index and optical absorption", "method": {"name": "r²SCAN+U by independent particles, moved to HSE06's gap, without excitons, local fields, phonons or spin–orbit coupling", "program": "dft", "known_error": "We have no test on magnets, and in our tests on 54 other crystals with direct gaps over 1.2 eV, it missed the refractive index measured below the gap by 3% on average."}, "notes": ["In a magnet one shift for all transitions is crude, and those within an ion's own shell, which colour many such crystals, are missing. Its magnetic order, with its orbitals, has less symmetry than the given structure, and so adds to any difference between polarisations. Domains, or warmth, would average that part out. If p, d or f levels of Sb form a band edge, spin–orbit coupling mixes them, which can brighten a weak or forbidden transition, though not one that parity forbids.", "The onsets share the error of HSE06's gap. In our tests on 44 magnetic insulators of 3d metals, HSE06 missed the measured gap, mostly an edge of absorption, by 0.7 eV on average, and was usually too wide.", "The remaining notes are on the crystal's structure and ground state.", "In our tests on oxides, the gap in r²SCAN with a U missed measured ones by 0.5 eV on average, and was about as often too wide as too narrow.", "r²SCAN+U can choose the wrong magnetic order, or give one to a crystal that really has none."], "caution": "Some of these results are doubtful; see the notes after them.", "values": {"refractive_index_at_long_wavelengths": 2.04, "electronic_permittivity": 4.16, "refractive_index_at_589_nm": 2.1, "refractive_index_at_589_nm_by_polarisation": {"along a": 2.09, "along b": 1.95, "along c": 2.24}, "birefringence_at_long_wavelengths": 0.268, "birefringence_at_589_nm": 0.288, "abbe_number": 24, "onset_of_direct_absorption_at_1_per_μm_eV": 3.5, "onset_above_band_gap_eV": 0.08, "onset_of_direct_absorption_at_10_per_μm_eV": 4.91, "direct_absorption_at_589_nm_per_μm": 0, "efficiency_of_an_ideal_solar_cell_0.5_μm_thick_by_direct_absorption_percent": 1.2}, "structure": {"cell": {"a": 6.445, "b": 7.066, "c": 3.001}, "sites": [["Mn", "2a", 0, 0, 0], ["Sb", "2c", 0.5, 0, 0.5], ["O", "4h", 0.1906, 0, 0.5], ["O", "4i", 0, 0.3164, 0]], "relaxed_in": "r²SCAN+U (U = 1.7 eV on Mn)", "starting_structure": "a calculated one from the Alexandria database"}, "ground_state": {"method": "r²SCAN+U", "program": "dft", "energy_above_hull_meV_per_atom": 0, "magnetic_order": "antiferromagnetic"}, "notes_on_the_results": {"notes": ["Every transition is moved up by 1.51 eV, which makes the least direct gap 3.50 eV, as in HSE06. The band gap in HSE06 is 3.42 eV, and without phonons nothing is absorbed between the two.", "The transition across r²SCAN+U's least direct gap is weak: its Kane energy 2|p|²/m is 0.14 eV, as a mean over polarisations (0.11 along a, 0.31 along b and 0.00 along c). No transition at that point up to 3.0 eV higher has a mean Kane energy of 1 eV.", "The polarisations' onsets lie close together: their spread, from where one reaches 1 per μm to where all do, is 0.05 eV.", "Up to 11 eV, the mean ε₂, smoothed, has 7 peaks, of which the lowest in energy and the most prominent are 0.81 at 3.6 eV, 4.0 at 5.1 eV, 3.9 at 6.6 eV and 4.5 at 7.4 eV.", "The order of its spins splits polarisations that the given structure makes alike, so the spread of the onsets is unsure, and the birefringence may owe something to that order."]}, "run_times": {"this_property": ["HSE06 single point with band energies (12 atoms, 50 k-points, bands at 6 k-points, spin-polarised): 18 s on 16 vCPUs (Intel Xeon).", "r²SCAN+U single point with independent-particle optics, 2 runs (12 atoms, 288 k-points, spin-polarised): 24 s (1 k-point for the optics, 27 empty bands) and 5.5 min (43 empty bands) on 16 vCPUs.", "Together these used 99 vCPU-minutes."]}}